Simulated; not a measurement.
{"formula": "CaB4S7", "space_group": "Pmn2_1", "property": "point defect", "of": {"defect": "B vacancy", "site": ["B", "4b", 0.2475, 0.1744, 0.389]}, "method": {"name": "HSE06 supercell at one k-point, with the atoms held where r²SCAN left them after a search in PBEsol, and corrected for its size", "program": "VASP 6.6.1, with our DFT code for the band gap and the permittivities, and pydefect 0.10.1 for the correction", "known_error": "This sort of defect wasn't checked systematically, but donors' levels deeper than 0.1 eV were 0.3 eV from measured ones on average, and anion vacancies' 0.5 eV; it binds localised holes less deeply than our study in r²SCAN, by up to 2 eV in the widest gaps."}, "notes": ["At a charge of −1 or above, the vacancy's holes can bond the anions around it in many ways. So further starting structures brought those anions together, or moved one towards the empty site. The most promising new structures, if any, were also relaxed in r²SCAN, and count where it finds them clearly lower. A still lower one isn't ruled out.", "Only the nearest neighbours are listed, so longer bonds may be left out.", "The remaining notes are on the crystal's structure and ground state.", "The gap in r²SCAN is typically 20 to 30% too narrow, by our tests."], "caution": "Some of these results are doubtful; see the notes after them.", "structure": {"cell": {"a": 13.165, "b": 5.469, "c": 5.27}, "sites": [["Ca", "2a", 0, 0.1569, 0], ["B", "4b", 0.1228, 0.6694, 0.3721], ["B", "4b", 0.2475, 0.1744, 0.389], ["S", "2a", 0, 0.8238, 0.4878], ["S", "4b", 0.1232, 0.3328, 0.4668], ["S", "4b", 0.1255, 0.7124, 1.0106], ["S", "4b", 0.2402, 0.8385, 0.5111]], "relaxed_in": "r²SCAN", "starting_structure": "a calculated one from the Alexandria database"}, "values": {"host_band_gap_eV": 3.77, "stable_charges": [3, 2, 1, -1, -3], "transition_levels": [{"charges": "+3/+2", "above_valence_band_eV": 0.33, "below_conduction_band_eV": 3.44}, {"charges": "+2/+1", "above_valence_band_eV": 0.55, "below_conduction_band_eV": 3.23}, {"charges": "+1/-1", "above_valence_band_eV": 1.02, "below_conduction_band_eV": 2.75}, {"charges": "-1/-3", "above_valence_band_eV": 1.85, "below_conduction_band_eV": 1.92}]}, "ground_state": {"method": "r²SCAN", "program": "our DFT code", "energy_above_hull_meV_per_atom": 43, "magnetic_order": "none"}, "notes_on_the_results": {"notes": ["Charges from +3 to −3 were calculated, in a supercell of 96 atoms whose images lie 10.9 Å apart. There, at one mean-value k-point, away from Γ, VASP relaxed 50 defect structures with PBEsol, and then, with r²SCAN, the best at each charge that the defect held. A relaxation stops, often at its first step in the second functional, once it is predicted to gain under 4 meV more in the first or 8 meV in the second, and that gain is counted. One that runs out of steps may have up to 50 meV left. The size correction (after Kumagai and Oba) uses a static permittivity of 11.1 to 17.9 by axis. Of two sites it is on the one that is lowest at a charge of −3, by 0.68 eV in PBEsol. Its other charges were started only there, and on another site its levels may differ.", "VASP then ran HSE06 on eight of the defect's structures and on the perfect cell, with the atoms held. Those are the states that were stable in r²SCAN or might become so, and the hybrid hasn't tested any other charge. The valence-band top is the perfect cell's highest level, moved by r²SCAN's step from its k-point to the true top, and the gap of 3.8 eV is HSE06's by our DFT code.", "As the Fermi level rises through the gap, the defect's charge goes from +3 to +2, then +1, then −1, then −3. (+3/+2) lies 0.33 eV above the valence-band top and 3.44 eV below the conduction-band bottom. (+2/+1) lies 0.55 eV above the valence-band top and 3.23 eV below the conduction-band bottom. (+1/−1) lies 1.02 eV above the valence-band top and 2.75 eV below the conduction-band bottom. It takes more than one electron at once (negative U), and there the charge 0 lies 0.21 eV higher. (−1/−3) lies 1.85 eV above the valence-band top and 1.92 eV below the conduction-band bottom. It takes more than one electron at once (negative U), and there the charge −2 lies 0.13 eV higher.", "Counting from the valence-band top, the study from r²SCAN's energies, in the same gap, has (+3/+2) at 0.22 eV; (+2/+1) at 0.69 eV; (+1/−1) at 1.05 eV; (−1/−2) at 1.71 eV; (−2/−3) at 1.87 eV. That study's energy at a charge of −2 isn't plain r²SCAN's, whose self-interaction tends to spread a carrier. The trapped hole's energy is taken from its orbital, as calculated in the same structure without that carrier.", "At a charge of −3, its 4 nearest S (at first 1.90 to 2.00 Å away) move by up to 0.3 Å outwards. At a charge of −1, its 4 nearest S (at first 1.90 to 2.00 Å away) move by up to 0.1 Å outwards and 0.4 Å inwards, and two S have formed a bond of 2.13 Å. At a charge of +1, one S atom nearby moves 1.6 Å, into the empty site, and then has 2 S at 2.04 Å. At a charge of +2, with one unpaired electron and 76% of the atoms' spin on two S, one S atom nearby moves 1.7 Å, into the empty site, and then has 2 S at 2.04 to 2.08 Å. At a charge of +3, one S atom nearby moves 1.7 Å, into the empty site, and then has 2 S at 2.06 to 2.11 Å, and 5 atoms have between them formed 3 S–S bonds of 2.06 to 2.11 Å.", "With self-interaction taken out, the study in r²SCAN traps a hole 1.87 eV from the valence-band top, at a charge of −2. Methods can differ by half an eV or more on such a carrier, even on one structure.", "The charge +2 is stable by only 0.11 eV, which is within this method's error, so it may not be stable at all. In the study in r²SCAN, the last hole at a charge of +3 is bound hardly more deeply, if at all, than one that traps itself in the perfect crystal, which gains 0.28 eV with its self-interaction avoided. So it may belong or pass to the host, and that charge may not be stable. HSE06 often makes so wide a gap too narrow, by a few tenths of an eV or, in the widest, by over 2 eV, so levels may lie further from one edge or both than is given, and one just inside the true gap may be missed."]}, "run_times": {"this_property": ["Our DFT code, r²SCAN single point (24 atoms, 36 k-points): 22 s on 4 vCPUs (Intel Xeon).", "Our DFT code, HSE06 single point with band energies (24 atoms, 18 k-points, bands at 6 k-points): 99 s on 16 vCPUs (AMD EPYC).", "Our DFT code, r²SCAN single point with band energies (24 atoms, 64 k-points, bands at 4 k-points): 52 s on 4 vCPUs (Intel Xeon).", "Our DFT code, r²SCAN DFPT Γ-point phonons, permittivity and Born charges with their ground state (24 atoms, 36 k-points, further k-points of its own for the field's response): 71 s on 16 vCPUs (AMD EPYC).", "Our DFT code, r²SCAN DFPT Γ-point phonons with their ground state (24 atoms, 100 k-points): 90 s on 16 vCPUs (AMD EPYC).", "pydefect, finite-size charge corrections, 73 runs: 2 to 8 s each on 4 vCPUs, summing to 3.3 min.", "Its runs, timed or not, include those on the perfect crystal, and the semilocal search for the defect's structures."]}}